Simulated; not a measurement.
{"formula": "GaAs", "space_group": "F-43m", "property": "relaxed structure and ground state", "method": {"name": "r²SCANh", "program": "dft", "in_general": "The crystal is relaxed with density functional theory in a plane-wave PAW code, using r²SCANh, a hybrid of r²SCAN with a tenth of exact exchange, with spin. DFT starts from a learned potential's guess (PET-MAD or PET-OMat) where that lies near the starting structure, and from the starting structure too where the guess goes far. A few collinear magnetic orders are tried wherever a moment survives, and the relaxation keeps the starting symmetry unless such an order lowers it. All this is at 0 K, for perfectly ordered crystals, without zero-point energy, spin–orbit coupling, a Hubbard U or long-range dispersion forces. Here r²SCAN relaxes each crystal first and searches its magnetic orders. r²SCANh then relaxes it again on a coarser k-mesh, and its energy is corrected to the usual mesh by the change that r²SCAN shows between the two. That leaves an error of about 2 meV per atom in an insulator, and up to 20 in a metal. Where both functionals give a crystal no moments and a gap of over 0.15 eV, and r²SCAN shows that the coarser mesh displaces its structure, that is corrected in the same way."}, "values": {"volume_Å3_per_atom": 22.61, "density_g_per_cm3": 5.31, "formation_energy_eV_per_atom": -0.482, "band_gap_eV": 1.49, "least_direct_gap_eV": 1.49, "magnetic_order": "none"}, "structure": {"cell": {"a": 5.656}, "sites": [["Ga", "4a", 0, 0, 0], ["As", "4c", 0.25, 0.25, 0.25]], "relaxed_in": "r²SCANh", "starting_structure": "a measured one from the Crystallography Open Database", "before_relaxation": {"space_group": "F-43m", "cell": {"a": 5.654}, "sites": [["Ga", "4a", 0, 0, 0], ["As", "4c", 0.25, 0.25, 0.25]]}}, "measured": ["Measured at an unlisted temperature: a = 5.654 Å (Wyckoff, Crystal Structures, volume 1, 1963; COD 9008845). The relaxed volume is 0.1% larger."], "notes_on_the_results": {"notes": ["Relaxed GaAs: space group F-43m, 2 atoms in the primitive cell, 22.61 Å³ per atom, 5.31 g/cm³", "Neighbours: Ga has 4 As at 2.45 Å [GaAs₄ tetrahedron]. As has 4 Ga at 2.45 Å. The shortest Ga–Ga distance is 4.00 Å.", "Formation energy: −0.482 eV per atom, from α-Ga (space group Cmce) and grey As (space group R-3m).", "Magnetism: no moments.", "r²SCAN had relaxed the crystal to 22.74 Å³ per atom.", "Band gap (r²SCANh): 1.49 eV, direct, at Γ. On this structure r²SCAN's gap is 1.01 eV, and direct."]}, "run_times": {"this_calculation": ["r²SCAN single point, 4 runs (2 atoms): from 1 s (6×6×6 k-mesh) to 3 s (6×6×6 k-mesh, spin-polarised) on 4 vCPUs (Intel Xeon), summing to 8 s.", "r²SCAN relaxation (2 atoms, 7×7×7 k-mesh, 4 steps): 4 s on 4 vCPUs (Intel Xeon).", "r²SCANh relaxation (2 atoms, 6×6×6 k-mesh, 3 steps): 12 s on 16 vCPUs (Intel Xeon).", "r²SCAN single point with band energies, 2 runs (2 atoms, 6×6×6 k-mesh): 1 s (bands at 2 k-points) and 6 s (bands at 68 k-points) on 4 vCPUs (Intel Xeon).", "r²SCANh single point with band energies (2 atoms, 7×7×7 k-mesh, bands at 2 k-points): 8 s on 16 vCPUs (Intel Xeon).", "Together these used 6.6 vCPU-minutes."]}}